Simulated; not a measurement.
{"formula": "Cr5GeB2", "space_group": "I4/mcm", "property": "magnetic ground state among collinear orders", "method": {"name": "r²SCAN", "program": "dft", "known_error": "On metals of V to Ni other than oxides and halides in our tests, it told rightly whether a magnet has a net moment or is an antiferromagnet in 82 of 96, made strong magnets' net moments 14% too large on average, and gave moments to 13 of 22 that have no magnetic order. Its competing phases and elements may have used any of our builds. Put on one zero, their energies agreed within 0.13 meV per atom in nine of ten, but about one magnetic run in fifty ended in another state."}, "notes": ["The moments are spins alone, and a site's is that within a sphere whose radius is about 0.4 of its atom's shortest bond.", "A label such as Cr1 counts that element's sites, in the structure's order.", "r²SCAN puts the magnetic metals Cr, Fe and Co too low in energy beside many of their compounds, so one that has been made can seem unstable, most of all where that element is among its competing phases.", "Plain r²SCAN's moments in the antiferromagnetic metals that we tested were about right where the measured ones are large, but 1 to 2 μB too high where those are about 2 μB or less. Plain r²SCAN also gives moments, small or large, to many metals that have no magnetic order."], "caution": "Some of these results are doubtful; see the notes after them.", "values": {"magnetic_order": "antiferromagnetic", "kind_of_order_is_decided_in_this_method": true, "net_moment_μB_per_formula_unit": 0.0, "site_moments_μB": {"Cr1": [1.5, -1.5], "Cr2": [1.88, -1.88], "B": [0.11, -0.11]}, "list_of_orders": [{"order": "the ground state's order (spins opposed in all of the Cr1–Cr2 pairs at 2.53 Å, none of the Cr2–Cr2 pairs at 2.74 Å, none at 2.81 Å and all at 2.85 Å)", "energy_meV_per_magnetic_atom": -46}, {"order": "spins opposed in all of the Cr1–Cr2 pairs at 2.53 Å, none of the Cr2–Cr2 pairs at 2.74 Å, none at 2.81 Å and none at 2.85 Å", "energy_meV_per_magnetic_atom": 0}, {"order": "spins opposed in all of the Cr2–Cr2 pairs at 2.74 Å, all at 2.81 Å and all at 2.85 Å (1.6 μB on only 4/5 of the Cr)", "energy_meV_per_magnetic_atom": 6.3}]}, "structure": {"cell": {"a": 5.741, "c": 10.626}, "sites": [["Cr", "4c", 0, 0, 0], ["Cr", "16l", 0.1686, 0.6686, 0.1324], ["Ge", "4a", 0, 0, 0.25], ["B", "8h", 0.3821, 0.8821, 0]], "relaxed_in": "r²SCAN", "starting_structure": "a calculated one, made by putting other elements into a structure from the Materials Project or the Crystallography Open Database and relaxing it with the learned potential PET-OMat"}, "ground_state": {"method": "r²SCAN", "program": "dft", "energy_above_hull_meV_per_atom": 39}, "notes_on_the_results": {"notes": ["By their coarse meshes of k-points, the list's energies can be several meV off.", "Spins are opposed in all of the Cr1–Cr2 pairs at 2.56 Å and in none of the Cr2–Cr2 pairs at 2.74 Å. The spins form alternating (001) layers, 1.4 to 2.5 Å apart.", "This is the lowest state found from 69 collinear starts. The list's distances and energies, per Cr, are from rougher runs with fewer k-points, on the structure relaxed from parallel spins. With the two compared states relaxed and with the full k-points, this state lies 51 meV per Cr below the state that parallel spins led to. Some spins of a parallel start turned over by themselves, so there is no relaxed parallel state to compare with. The list leaves out further states, from +28 up."]}}